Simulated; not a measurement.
{"material": "amorphous SiO₂/largely crystalline HfO₂ with an oxide layer of 75% Ta and 25% Sn", "family": "dipole layers between amorphous silica and largely crystalline hafnia", "design": {"dopant": "Ta", "codopant": "Sn", "share": 25}, "added_cations_1e14_per_cm2": {"Sn": 1.81, "Ta": 5.44}, "method": "Learned potentials made this structure. NEP89 quenched the two films, and PET-MAD relaxed them, and then, with every mass set to 25 u, melted the middle of the stack at 5000 K, held it at 3200 K for 4.5 ps, cooled it to 1400 K in 9 ps and then to 100 K, and relaxed it. r²SCAN at 500 eV (PAW, Γ point, dipole correction) then relaxed it for up to 12 steps, towards 0.12 eV/Å. Atoms tagged 0 stayed where the potentials put them, and those tagged 2 moved as one body. The undoped stacks' and crystalline oxides' values were calculated beforehand in the DFT code, with the same PAW files. A threshold shift is the vacuum step of a blank, which is the same stack with a layer of HfO₂, less this stack's.", "check_against_measurements": "This method missed its check: for six elements, differences between mean shifts were 0.32 V off, where 0.25 was allowed and predicting no change gives 0.44. That supports a large change's direction, and not its size. The other quantities are unchecked. No measured shift was compared for Sn.", "limits": "There is no silicon channel, gate metal or fixed charge, and the layer was put at the interface by hand. The potentials have no explicit long-range electrostatics. PET-MAD's energies favour large dipoles more than r²SCAN's do, so it probably exaggerates differences between layers. The slab's free faces can set its gap. The melt's height is fixed by an assumed volume for each oxide, which the added thickness mostly repeats.", "note": "This is one small glass. Its step scatters from glass to glass by 0.6 to 1.2 V, depending on the layer, so only the mean of many is a prediction. A state's shares are as the DFT code divides it among the atoms, and another division would give other shares.", "zero_of_the_shifts": "The blank only adds HfO₂ to HfO₂, which should shift nothing, yet its vacuum step lies 0.26 ± 0.05 V from that of the stack with no layer, for an unknown cause. So the zero of these shifts is unsure by about that much, and those from the blank were mostly more negative than the measured ones. This layer's mean shift is negative from the blank and positive from the stack with no layer, so the calculation doesn't show which way it moves a threshold.", "threshold_shift_of_all_cells_V": {"mean": -0.155, "standard_error": 0.073, "cells": 118, "mean_from_the_stack_with_no_layer": 0.145}, "r2SCAN": {"vacuum_step_hafnia_less_silica_eV": -1.467, "slab_gap_eV": 3.204, "highest_filled_state_shares": {"O": 0.95, "Si": 0.0, "Hf": 0.04, "Ta": 0.01, "Sn": 0.0}, "lowest_empty_state_shares": {"O": 0.54, "Si": 0.06, "Hf": 0.02, "Ta": 0.05, "Sn": 0.33}, "threshold_shift_V": -0.358, "largest_force_left_eV_per_angstrom": 0.099, "dopants": {"Sn": {"effective_coordination_number": 4.51, "oxygen_bond_angstrom": 1.999, "share_of_its_oxygens_on_Si": 0.5, "share_of_its_oxygens_on_Hf": 0.2}, "Ta": {"effective_coordination_number": 5.28, "oxygen_bond_angstrom": 1.948, "share_of_its_oxygens_on_Si": 0.2, "share_of_its_oxygens_on_Hf": 0.63}}, "Si_O_Si_bridges": 43, "oxygens_on_one_Si": 10, "O_O_bonds": 0}, "structure_from_the_learned_potentials": {"cell_angstrom": [10.5, 10.5, 30.0], "elements": "O Si O O O O O O Si Si O O O Si O O O Si O O Si O O O Si Si O Si Si Si Si O O O O O O Si Si O Si O Si O O O O O Si Si O O O Si O O O Si O O Si O Si O O Si Si O O O O O Hf O O O Hf O O O O O O O O O Hf O Hf O O O O O O O Hf O O O O O Hf O Hf O O O Hf O Hf Hf Hf O O O Hf O Hf Hf O O O Hf Hf O Hf O Hf O O Hf O O O Hf O Hf Hf Hf O Hf O O O Ta Ta Sn O O O O O O O O O O O O Sn O Ta Ta O O Ta O Ta O O", "tags": "110000110001111101010001101100011000100010010101110001001001010101101000212111222211222212122122111221111212222212121111211221222122111112122111111111111111111111111111111", "positions_angstrom": [[8.155, 3.094, 14.157], [0.694, 1.167, 9.367], [7.84, 9.416, 5.832], [8.157, 5.403, 7.621], [1.144, 0.239, 6.078], [3.814, 4.537, 5.819], [6.316, 9.78, 10.555], [5.861, 1.708, 10.179], [5.002, 1.686, 6.354], [2.759, 5.348, 6.781], [5.724, 2.92, 5.608], [7.376, 0.622, 12.677], [3.997, 0.239, 9.395], [3.976, 9.057, 12.91], [3.986, 3.449, 16.616], [3.699, 5.267, 14.61], [7.448, 3.324, 9.129], [9.69, 5.13, 11.583], [1.737, 1.59, 8.2], [5.575, 9.349, 13.103], [8.158, 5.497, 5.993], [0.932, 2.723, 5.88], [3.029, 6.828, 6.2], [9.339, 4.968, 9.983], [9.586, 8.22, 11.872], [9.995, 9.21, 8.884], [9.765, 8.651, 10.336], [1.13, 2.703, 11.643], [6.322, 9.556, 6.398], [4.019, 7.942, 6.816], [8.679, 4.283, 8.671], [5.183, 4.54, 9.842], [6.013, 6.23, 13.785], [1.177, 5.092, 6.68], [6.14, 9.698, 8.015], [0.122, 8.522, 5.835], [3.539, 10.039, 11.735], [4.744, 5.787, 8.678], [5.435, 4.437, 6.062], [9.903, 0.354, 8.933], [4.498, 6.596, 14.115], [5.652, 0.36, 5.737], [0.051, 3.935, 6.458], [1.631, 4.197, 15.796], [9.838, 3.474, 7.853], [2.692, 2.156, 11.21], [8.956, 8.503, 7.871], [1.522, 0.118, 10.299], [3.021, 0.595, 10.656], [5.876, 3.058, 9.254], [4.578, 7.365, 8.252], [5.369, 8.294, 5.984], [9.338, 4.465, 5.504], [6.818, 9.674, 12.089], [8.583, 6.984, 5.593], [2.973, 9.179, 6.725], [0.239, 2.374, 10.318], [1.333, 9.26, 6.682], [5.412, 1.902, 7.899], [0.776, 1.806, 12.953], [9.041, 8.372, 6.249], [3.861, 7.428, 12.81], [1.845, 1.586, 6.581], [8.03, 8.599, 12.249], [5.596, 4.886, 7.625], [3.133, 4.751, 16.044], [5.638, 0.207, 9.356], [3.397, 1.702, 6.171], [0.11, 9.026, 12.824], [3.217, 5.222, 8.364], [0.969, 8.95, 8.239], [6.674, 5.241, 5.364], [6.514, 7.748, 24.21], [1.642, 4.375, 18.778], [10.47, 6.01, 24.583], [3.069, 5.902, 17.199], [8.447, 9.518, 19.056], [1.013, 10.263, 18.664], [2.412, 9.506, 24.63], [5.217, 9.497, 24.58], [2.731, 4.251, 22.806], [0.011, 4.262, 22.62], [1.542, 9.396, 20.915], [9.176, 9.49, 17.142], [2.413, 6.0, 24.624], [7.987, 0.752, 22.819], [6.513, 0.749, 24.206], [7.659, 9.502, 24.636], [5.557, 4.248, 20.522], [0.018, 0.753, 22.623], [4.454, 9.501, 20.868], [10.463, 2.513, 24.574], [2.736, 0.751, 22.815], [7.032, 0.443, 19.542], [5.268, 7.743, 22.622], [7.989, 7.756, 22.826], [2.832, 9.332, 19.251], [4.134, 7.602, 19.029], [9.363, 2.468, 21.015], [5.26, 4.248, 22.614], [2.407, 2.505, 24.625], [1.488, 5.875, 20.689], [5.242, 0.967, 20.398], [9.428, 9.532, 20.874], [8.016, 6.203, 19.274], [0.019, 7.767, 22.63], [7.048, 8.161, 19.588], [7.983, 4.257, 22.813], [3.851, 6.0, 23.097], [7.654, 2.502, 24.625], [9.101, 6.006, 23.11], [1.263, 4.254, 24.203], [3.052, 2.669, 18.884], [5.266, 0.744, 22.619], [1.314, 10.428, 15.669], [5.216, 5.993, 24.575], [5.393, 7.648, 20.572], [9.358, 0.444, 14.779], [9.466, 7.285, 16.572], [0.352, 7.638, 20.532], [5.212, 2.501, 24.572], [8.844, 6.545, 14.876], [3.277, 9.502, 17.28], [1.269, 7.756, 24.213], [1.264, 0.755, 24.208], [4.05, 6.038, 20.976], [3.852, 9.501, 23.102], [7.659, 5.999, 24.634], [9.096, 2.506, 23.1], [7.538, 2.239, 17.57], [10.469, 9.514, 24.594], [3.847, 2.502, 23.096], [1.498, 2.13, 17.656], [9.548, 7.671, 19.002], [6.588, 6.007, 20.764], [0.017, 0.647, 17.08], [1.681, 7.589, 18.954], [6.509, 4.25, 24.202], [0.41, 0.632, 20.484], [9.105, 9.506, 23.114], [2.737, 7.754, 22.818], [0.32, 4.116, 20.512], [4.118, 2.644, 20.96], [9.425, 5.924, 20.896], [8.348, 4.841, 12.412], [5.914, 2.816, 16.751], [2.878, 6.025, 19.178], [0.672, 0.073, 13.81], [3.422, 0.742, 19.422], [7.174, 4.256, 19.146], [10.05, 6.682, 11.914], [9.439, 0.985, 18.96], [1.457, 2.398, 20.44], [1.027, 7.787, 16.02], [0.568, 4.222, 11.932], [9.842, 2.473, 16.412], [9.635, 3.691, 18.912], [2.842, 9.582, 14.005], [6.558, 4.308, 15.873], [6.192, 1.463, 15.408], [7.612, 5.161, 14.254], [4.139, 7.692, 15.293], [0.377, 3.807, 17.177], [7.79, 1.37, 14.342], [7.746, 6.742, 17.425], [6.676, 2.519, 20.833], [8.039, 2.444, 19.42], [10.177, 5.55, 17.197], [2.59, 8.713, 15.802], [5.136, 2.208, 18.506], [4.143, 4.488, 19.095]]}, "structure_after_r2SCAN": {"cell_angstrom": [10.5, 10.5, 30.0], "elements": "O Si O O O O O O Si Si O O O Si O O O Si O O Si O O O Si Si O Si Si Si Si O O O O O O Si Si O Si O Si O O O O O Si Si O O O Si O O O Si O O Si O Si O O Si Si O O O O O Hf O O O Hf O O O O O O O O O Hf O Hf O O O O O O O Hf O O O O O Hf O Hf O O O Hf O Hf Hf Hf O O O Hf O Hf Hf O O O Hf Hf O Hf O Hf O O Hf O O O Hf O Hf Hf Hf O Hf O O O Ta Ta Sn O O O O O O O O O O O O Sn O Ta Ta O O Ta O Ta O O", "tags": "110000110001111101010001101100011000100010010101110001001001010101101000212111222211222212122122111221111212222212121111211221222122111112122111111111111111111111111111111", "positions_angstrom": [[8.432, 2.916, 14.195], [0.737, 1.107, 9.377], [7.84, 9.416, 5.832], [8.157, 5.403, 7.621], [1.144, 0.239, 6.078], [3.814, 4.537, 5.819], [6.451, 9.702, 10.553], [5.94, 1.642, 10.162], [5.002, 1.686, 6.354], [2.759, 5.348, 6.781], [5.724, 2.92, 5.608], [7.513, 0.468, 12.71], [4.074, 0.137, 9.459], [4.09, 8.804, 12.881], [4.431, 3.226, 16.767], [4.062, 5.051, 14.746], [7.448, 3.324, 9.129], [9.835, 5.024, 11.586], [1.737, 1.59, 8.2], [5.662, 9.213, 13.037], [8.158, 5.497, 5.993], [0.932, 2.723, 5.88], [3.029, 6.828, 6.2], [9.39, 4.884, 10.003], [9.706, 8.123, 11.856], [9.995, 9.21, 8.884], [9.811, 8.618, 10.33], [1.226, 2.548, 11.726], [6.322, 9.556, 6.398], [4.019, 7.942, 6.816], [8.679, 4.283, 8.671], [5.171, 4.487, 9.823], [6.312, 6.066, 13.891], [1.177, 5.092, 6.68], [6.14, 9.698, 8.015], [0.122, 8.522, 5.835], [3.505, 9.684, 11.676], [4.744, 5.787, 8.678], [5.435, 4.437, 6.062], [9.903, 0.354, 8.933], [4.783, 6.403, 14.192], [5.652, 0.36, 5.737], [0.051, 3.935, 6.458], [2.069, 3.945, 15.97], [9.838, 3.474, 7.853], [2.775, 1.933, 11.313], [8.956, 8.503, 7.871], [1.563, 0.006, 10.246], [3.057, 0.387, 10.701], [5.883, 3.004, 9.241], [4.578, 7.365, 8.252], [5.369, 8.294, 5.984], [9.338, 4.465, 5.504], [6.947, 9.549, 12.088], [8.583, 6.984, 5.593], [2.973, 9.179, 6.725], [0.326, 2.26, 10.402], [1.333, 9.26, 6.682], [5.412, 1.902, 7.899], [0.87, 1.638, 13.034], [9.041, 8.372, 6.249], [4.094, 7.164, 12.864], [1.845, 1.586, 6.581], [8.137, 8.45, 12.25], [5.596, 4.886, 7.625], [3.566, 4.521, 16.201], [5.708, 0.131, 9.403], [3.397, 1.702, 6.171], [0.241, 8.931, 12.799], [3.217, 5.222, 8.364], [0.969, 8.95, 8.239], [6.674, 5.241, 5.364], [7.008, 7.482, 24.376], [2.068, 4.138, 18.918], [10.964, 5.743, 24.749], [3.524, 5.662, 17.362], [8.9, 9.261, 19.221], [1.434, 10.002, 18.84], [2.906, 9.239, 24.796], [5.711, 9.231, 24.745], [3.225, 3.984, 22.972], [0.505, 3.995, 22.786], [2.025, 9.143, 21.06], [9.603, 9.242, 17.302], [2.907, 5.734, 24.79], [8.481, 0.485, 22.985], [7.007, 0.482, 24.372], [8.153, 9.236, 24.802], [6.006, 3.991, 20.685], [0.512, 0.486, 22.789], [4.925, 9.249, 21.034], [10.957, 2.247, 24.74], [3.231, 0.484, 22.981], [7.493, 0.21, 19.706], [5.762, 7.476, 22.787], [8.483, 7.489, 22.991], [3.276, 9.079, 19.361], [4.591, 7.365, 19.176], [9.829, 2.209, 21.178], [5.754, 3.981, 22.779], [2.901, 2.238, 24.791], [1.957, 5.618, 20.848], [5.696, 0.704, 20.555], [9.901, 9.269, 21.038], [8.464, 5.952, 19.464], [0.513, 7.5, 22.796], [7.517, 7.924, 19.808], [8.477, 3.99, 22.979], [4.345, 5.733, 23.262], [8.148, 2.236, 24.791], [9.595, 5.739, 23.275], [1.757, 3.988, 24.369], [3.492, 2.406, 19.034], [5.76, 0.478, 22.784], [1.575, 10.215, 15.725], [5.71, 5.727, 24.741], [5.842, 7.404, 20.732], [9.578, 0.228, 14.805], [9.809, 7.036, 16.7], [0.818, 7.396, 20.684], [5.706, 2.234, 24.738], [9.133, 6.348, 15.006], [3.584, 9.27, 17.359], [1.763, 7.489, 24.379], [1.758, 0.488, 24.374], [4.513, 5.785, 21.128], [4.346, 9.235, 23.268], [8.153, 5.732, 24.8], [9.591, 2.239, 23.266], [7.978, 2.005, 17.737], [10.963, 9.247, 24.76], [4.341, 2.235, 23.261], [1.925, 1.868, 17.817], [10.003, 7.415, 19.16], [7.034, 5.754, 20.93], [0.441, 0.42, 17.276], [2.126, 7.335, 19.111], [7.003, 3.983, 24.367], [0.87, 0.373, 20.658], [9.599, 9.239, 23.28], [3.232, 7.487, 22.984], [0.781, 3.867, 20.667], [4.584, 2.376, 21.124], [9.897, 5.658, 21.057], [8.539, 4.736, 12.48], [6.362, 2.61, 16.928], [3.335, 5.775, 19.334], [0.878, -0.116, 13.878], [3.888, 0.475, 19.547], [7.618, 4.003, 19.317], [10.196, 6.591, 11.857], [9.884, 0.73, 19.138], [1.916, 2.142, 20.582], [1.355, 7.545, 16.119], [0.7, 4.096, 11.966], [10.281, 2.214, 16.545], [10.084, 3.443, 19.077], [3.0, 9.332, 14.014], [6.984, 4.105, 16.03], [6.563, 1.272, 15.567], [7.902, 4.977, 14.352], [4.409, 7.528, 15.327], [0.796, 3.566, 17.324], [8.046, 1.188, 14.362], [8.135, 6.518, 17.633], [7.129, 2.264, 21.0], [8.486, 2.188, 19.59], [10.548, 5.287, 17.278], [2.862, 8.527, 15.868], [5.576, 1.962, 18.67], [4.582, 4.223, 19.265]]}, "run_times": ["melt and quench of 2 cells with the learned potential PET-MAD, 64 runs (171 atoms): 2,475 to 5,397 s each on 4 vCPUs (AMD EPYC, Intel Xeon).", "r²SCAN relaxation, 128 runs (171 atoms): 139 to 2,448 s each on 16 vCPUs (AMD EPYC, Intel Xeon).", "HSE06 single point, 4 runs (171 atoms): 484 to 1,053 s each on 16 vCPUs (AMD EPYC, Intel Xeon)."]}